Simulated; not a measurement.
{"formula": "CoF3", "space_group": "C2/c", "property": "surface energy and band edges", "of": {"face": "(3 1 -1)", "termination": "2 F, with F at 0.39 Å beneath it as cut"}, "method": {"name": "r²SCAN+U (U = 2.3 eV on Co) on a slab, with HSE06 for the band edges that are marked so", "program": "dft", "known_error": "Magnets with a gap are untested, and on ten faces of other crystals ionisation energies were on average 0.8 eV too low in r²SCAN and 0.4 eV off in HSE06, and up to 1.7 and 1.1 too low. No slab in those tests had a U."}, "notes": ["Those differ slightly, which adds to the error of any difference between the runs, and can by itself fail a check.", "The slab was started in the crystal's magnetic order, and no other was tried at the face.", "The band edges are the crystal's own, and leave out the face's states in the gap.", "The moments are sizes, for each element's outermost atoms, however deep those lie. Each is within a sphere whose radius is about 0.4 of its atom's shortest bond, so a change in that bond at the face changes the value by that alone.", "The cut breaks 10.3 Co–F (1.86 to 1.92 Å) bonds per nm², for the two new faces together.", "The slab is bare and stoichiometric. A learned potential (PET-OMat) chose its cut and starting positions, from which r²SCAN+U relaxed it, with its middle held. A reconstruction may have been missed.", "The remaining notes are on the crystal's structure and ground state.", "In our tests on five chlorides and bromides, the gap in r²SCAN with a U was up to 1.5 eV too narrow. We have tested no fluoride, whose gap may be several eV too narrow.", "r²SCAN+U can choose the wrong magnetic order, or give one to a crystal that really has none.", "With a U, an order of the d orbitals can distort a crystal far more than it really does."], "caution": "Some of these results are doubtful; see the notes after them.", "values": {"surface_energy_J_per_m2": 0.52, "ionisation_energy_eV": 10.52, "electron_affinity_eV": 8.08, "ionisation_energy_hse06_eV": 11.73, "electron_affinity_hse06_eV": 7.65, "gap_at_face_eV": 1.85, "filled_surface_states_above_valence_top_eV": 0.59, "tensile_surface_stress_averaged_over_directions_N_per_m": -0.1, "outer_atoms_move_out_from_slab_middle_A": {"F": 0.44}, "moment_within_spheres_of_topmost_atoms_μB": {"Co": 2.92}, "their_moment_within_spheres_in_the_crystal_μB": {"Co": 3.1}}, "structure": {"cell": {"a": 8.54, "b": 5.04, "c": 5.253, "beta": 121.89}, "sites": [["Co", "4c", 0.25, 0.25, 0], ["F", "4e", 0, 0.6311, 0.25], ["F", "8f", 0.1917, 0.0623, 0.243]], "relaxed_in": "r²SCAN+U (U = 2.3 eV on Co)", "starting_structure": "a measured one from the Crystallography Open Database", "slab": {"atoms": 64, "thickness_A": 19.8, "surface_cell": {"a": 5.34, "b": 7.28, "gamma": 85.5}}}, "ground_state": {"method": "r²SCAN+U", "program": "dft", "energy_above_hull_meV_per_atom": 0, "magnetic_order": "antiferromagnetic"}, "notes_on_the_results": {"notes": ["Relaxing moves F atoms by up to 1.1 Å, so the values are of a face that has rearranged, and may no longer end as it was cut.", "In HSE06 the crystal and the slab may have their open shells in different states, so its band edges are less sure.", "In the slab's middle, the orbitals that have a U started from the crystal's own filling. Near its faces they went on from a thinner slab's, which had started from that too. The free atoms were slightly shaken. Some or all of the outer Co ions ended in another filling than the crystal's. The outer ions' other fillings weren't searched, and one may lie lower.", "The remaining notes are on the crystal's structure and ground state.", "The crystal's relaxation began in space group R-3c with 8 atoms in the primitive cell, and didn't keep that symmetry."]}, "run_times": {"this_property": ["The learned potential PET-OMat, first guess at the structure, which DFT may not use (8 atoms): 11 s on 4 vCPUs (AMD EPYC).", "The learned potential PET-OMat, screening and relaxations of candidate slabs, 3 runs (at most 96 atoms): from 70 s (1 face) to 6.0 min (13 faces) on 16 vCPUs (Intel Xeon), summing to 8.8 min.", "r²SCAN+U relaxation in a fixed cell, 7 runs (spin-polarised): from 14 s (8 atoms, 120 k-points, 6 steps) to 7.3 min (40 atoms, 9 k-points, cell with vacuum, 14 steps) on 16 vCPUs (AMD EPYC), summing to 18 min.", "r²SCAN+U single point, 2 runs (8 atoms, spin-polarised): 12 s (120 k-points) and 14 s (140 k-points) on 4 vCPUs (AMD EPYC).", "r²SCAN+U single point, 7 runs (spin-polarised): from 12 s (16 atoms, 72 k-points) to 1.8 min (64 atoms, 12 k-points, cell with vacuum) on 16 vCPUs (AMD EPYC), summing to 5.5 min.", "r²SCAN+U single point with band energies (64 atoms, 12 k-points, bands at 29 k-points, spin-polarised, cell with vacuum): 3.4 min on 16 vCPUs (AMD EPYC).", "r²SCAN+U single point with band energies (8 atoms, 80 k-points, bands at 1 k-point, spin-polarised): 15 s on 4 vCPUs (AMD EPYC).", "HSE06 single point with band energies (8 atoms, 80 k-points, bands at 6 k-points, spin-polarised): 34 s on 16 vCPUs (AMD EPYC).", "HSE06 single point, with its SCF unconverged (40 atoms, 6 k-points, spin-polarised, cell with vacuum): 4.9 min on 16 vCPUs (AMD EPYC).", "HSE06 single point (40 atoms, 6 k-points, spin-polarised, cell with vacuum): 44 min on 16 vCPUs (AMD EPYC).", "r²SCAN+U relaxation in a fixed cell, with its SCF unconverged (24 atoms, 12 k-points, spin-polarised, cell with vacuum): 3.3 min on 16 vCPUs (AMD EPYC).", "r²SCAN+U relaxation in a fixed cell (24 atoms, 12 k-points, spin-polarised, cell with vacuum, 11 steps): 27 min on 16 vCPUs (AMD EPYC).", "Together these used 31 vCPU-hours.", "These runs were for 4 cuts of its faces together."]}}